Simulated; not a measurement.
{"formula": "C10H10Cl10Cu3N2", "space_group": "P-1", "property": "effective masses", "method": {"name": "r²SCAN+rVV10 without spin–orbit coupling or phonons, as the bare bands' conductivity masses, averaged over each edge's carriers at 300 K", "program": "The DFT code and BoltzTraP2 26.3.1"}, "notes": ["A carrier's mass is the harmonic mean over directions.", "The distance to the next band is the least at one k-point, among the states within 0.1 eV of the edge.", "A density-of-states mass is that of one band with both spins which would hold as many carriers.", "The moments are held in their order, which a real crystal may have lost at 300 K. Another order, even of nearly the same energy, can halve or double a heavy mass.", "Values are capped at 50 mₑ. A heavier mass is only rough, and the interpolation's noise can make it far too light.", "Coordinates of k are in the reciprocal axes of the conventional cell.", "The remaining notes are on the crystal's structure and ground state.", "r²SCAN binds monovalent Cu in halides too weakly against divalent Cu and the metal, by 0.3 to 0.5 eV for each Cu atom in our tests against measurement. So it makes the real CuCl, CuBr and CuI unstable, and halides with less Cu too stable.", "Without a U, the gap in r²SCAN+rVV10 of a compound with moments on an open d shell can be several times too narrow.", "r²SCAN+rVV10 can choose the wrong magnetic order, or give one to a crystal that really has none."], "caution": "Some of these results are doubtful; see the notes after them.", "values": {"electron_mass_mₑ": "over 50", "electron_masses_by_direction_mₑ": {"at 28° from the normal to the bc plane": "over 50", "at 8° from [011]": "over 50", "at 16° from [1−11]": "over 50"}, "electron_density_of_states_mass_mₑ": 14, "effective_density_of_conduction_states_at_300_K_per_cm3": 1.4e+21, "conduction_bottom_at": "zone-boundary point k = (0.5, −0.5, 0)", "distance_to_the_next_conduction_band_of_its_spin_eV": 0.22, "distance_to_the_conduction_bottom_of_the_other_spin_eV": 0.21, "hole_mass_mₑ": "over 50", "hole_masses_by_direction_mₑ": {"at 6° from the normal to the bc plane": 41, "at 19° from [1−11]": "over 50", "at 14° from [011]": "over 50"}, "hole_density_of_states_mass_mₑ": 11, "effective_density_of_valence_states_at_300_K_per_cm3": 8.8e+20, "valence_top_at": "zone-boundary point k = (0, 0, 0.5)", "distance_to_the_next_valence_band_of_its_spin_eV": 0.09, "distance_to_the_valence_top_of_the_other_spin_eV": 0.02}, "structure": {"cell": {"a": 3.818, "b": 11.047, "c": 12.443, "alpha": 102.51, "beta": 93.87, "gamma": 98.7}, "sites": [["N", "2i", 0.3943, 0.2886, 0.5615], ["H", "2i", 0.0494, 0.8327, 0.2547], ["H", "2i", 0.0965, 0.1129, 0.549], ["H", "2i", 0.3134, 0.5332, 0.4217], ["H", "2i", 0.4494, 0.2631, 0.4805], ["H", "2i", 0.4349, 0.4621, 0.2254], ["Cu", "1a", 0, 0, 0], ["Cu", "2i", 0.2435, 0.8687, 0.752], ["C", "2i", 0.1145, 0.2356, 0.7115], ["C", "2i", 0.1916, 0.2039, 0.6037], ["C", "2i", 0.2518, 0.3561, 0.774], ["C", "2i", 0.4601, 0.443, 0.7285], ["C", "2i", 0.4733, 0.5946, 0.3801], ["Cl", "2i", 0.1106, 0.1928, 0.1204], ["Cl", "2i", 0.1368, 0.6745, 0.6403], ["Cl", "2i", 0.1544, 0.3966, 0.9077], ["Cl", "2i", 0.3831, 0.055, 0.3583], ["Cl", "2i", 0.3785, 0.0616, 0.8816]], "relaxed_in": "r²SCAN+rVV10", "starting_structure": "a measured one from the Crystallography Open Database"}, "ground_state": {"method": "r²SCAN+rVV10", "program": "dft", "energy_above_hull_meV_per_atom": 162, "magnetic_order": "ferrimagnetic", "kind_of_order_is_decided_in_this_method": false}, "notes_on_the_results": {"notes": ["Electrons, whose edge lies at the zone-boundary point k = (0.5, −0.5, 0): 350 mₑ at 28° from the normal to the bc plane, 690 at 8° from [011] and 1100 at 16° from [1−11], with a harmonic mean of 570. Their density-of-states mass, that of one band with both spins which would hold as many carriers as all their valleys do, is 14.3 mₑ. At the edge's own wavevector, the next band of its spin lies 0.24 eV higher. Among the states within 0.1 eV of the edge, that vertical distance falls to about 0.22 eV. The other spin's edge lies about 0.21 eV higher.", "Holes, whose edge lies at the zone-boundary point k = (0, 0, 0.5): 41.2 mₑ at 6° from the normal to the bc plane, 110 at 19° from [1−11] and 140 at 14° from [011], with a harmonic mean of 75. Their density-of-states mass, that of one band with both spins which would hold as many carriers as all their valleys do, is 10.7 mₑ. At the edge's own wavevector, the next band of its spin lies 0.15 eV lower. Among the states within 0.1 eV of the edge, that vertical distance falls to about 0.09 eV. The other spin's edge lies about 0.02 eV lower.", "The gap of these bands, 1.16 eV, is well under HSE06's, 2.83, but HSE06 can overstate the gaps of such compounds, so either may be the nearer.", "The remaining notes are on the crystal's structure and ground state.", "The magnetic order is undecided, since the lowest states are too close to rank with confidence.", "In its magnetic order, a distortion shifts atoms by up to 0.01 Å, which is averaged out in the structure that is given."], "on_the_method": {"known_error": "We have no test on magnets or on crystals of molecules or on bands as narrow as its electrons' and holes', whose masses depend strongly on the functional, and whose real carriers often hop as small polarons."}}, "run_times": {"this_property": ["r²SCAN+rVV10 single point with band energies, 4 runs (35 atoms, 96 k-points, spin-polarised): from 3.0 min (bands at 67 k-points) to 6.9 min (bands at 320 k-points) on 16 vCPUs (Intel Xeon), summing to 18 min.", "BoltzTraP2, band interpolation and Boltzmann transport (35 atoms, 13 bands, 134 irreducible k-points): 4 s on 4 vCPUs (AMD EPYC).", "Together these used 4.8 vCPU-hours."]}}